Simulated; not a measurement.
{"formula": "KMo3O9", "space_group": "C2/m", "property": "relaxed structure and ground state", "method": {"name": "optB88-vdW", "program": "VASP 6.6.1", "in_general": "The crystal is relaxed with density functional theory in VASP, a plane-wave PAW code, using optB88-vdW, a nonlocal van der Waals functional, with spin. DFT starts from a learned potential's guess (PET-MAD or PET-OMat) where that lies near the starting structure, and from the starting structure too where the guess goes far. A few collinear magnetic orders are tried wherever a moment survives, and the relaxation keeps the starting symmetry unless such an order lowers it. All this is at 0 K, for perfectly ordered crystals, without zero-point energy, spin–orbit coupling or a Hubbard U. VASP gives the energies, forces and stresses, and our own optimiser moves the atoms and the cell, with the stress corrected for the finite cutoff."}, "values": {"volume_Å3_per_atom": 13.64, "density_g_per_cm3": 4.41, "formation_energy_eV_per_atom": -2.238, "band_gap_eV": 0.67, "least_direct_gap_eV": 0.71, "magnetic_order": "none"}, "structure": {"cell": {"a": 14.341, "b": 7.716, "c": 6.415, "beta": 92.47}, "sites": [["K", "4i", 0.1849, 0, 0.8388], ["Mo", "4i", 0.3745, 0, 0.3607], ["Mo", "8j", 0.0615, 0.2404, 0.2673], ["O", "4g", 0, 0.2404, 0], ["O", "4i", 0.0402, 0, 0.2957], ["O", "4i", 0.2704, 0, 0.483], ["O", "4i", 0.3466, 0, 0.0984], ["O", "4i", 0.4599, 0, 0.6939], ["O", "8j", 0.0845, 0.2623, 0.5882], ["O", "8j", 0.1745, 0.2396, 0.1988]], "relaxed_in": "optB88-vdW", "starting_structure": "a measured one from the Crystallography Open Database", "before_relaxation": {"space_group": "C2/m", "cell": {"a": 14.299, "b": 7.737, "c": 6.394, "beta": 92.62}, "sites": [["K", "4i", 0.183, 0, 0.8351], ["Mo", "4i", 0.377, 0, 0.3594], ["Mo", "8j", 0.0601, 0.2396, 0.269], ["O", "4g", 0, 0.2415, 0], ["O", "4i", 0.0401, 0, 0.2951], ["O", "4i", 0.2739, 0, 0.4824], ["O", "4i", 0.3473, 0, 0.0967], ["O", "4i", 0.4615, 0, 0.6897], ["O", "8j", 0.0835, 0.2622, 0.5911], ["O", "8j", 0.1726, 0.2412, 0.2037]]}}, "measured": ["Measured at an unlisted temperature: a = 14.299 Å, b = 7.737 Å, c = 6.394 Å and β = 92.62° (Zeitschrift für Naturforschung B 32, 365, 1977; COD 7221173). The relaxed volume is 0.4% larger. In the measured cell, the relaxed fractional coordinates put every atom within 0.05 Å of its measured place."], "notes_on_the_results": {"notes": ["Relaxed KMo₃O₉: space group C2/m, 26 atoms in the primitive cell, 13.64 Å³ per atom, 4.41 g/cm³", "Neighbours: K has 11 O at 2.64 to 3.43 Å [1 more O at 3.66 Å]. Mo1 has 6 O (2 at 1.71 to 1.72, 2 at 1.95 and 2 at 2.42 Å, the nearest two 106° apart) [MoO₆ octahedron, uneven bonds, angles 70 to 106°]. Mo2 has 6 O (5 at 1.70 to 2.08 and 1 at 2.33 Å) [MoO₆ octahedron, uneven bonds, angles 73 to 101°]. O1 has 2 Mo at 1.89 Å (180° apart) and 2 K at 3.43 Å. O2 has 2 Mo at 1.89 Å (158° apart) and 1 K at 3.30 Å. O3 and O4 have 1 Mo at 1.71 to 1.72 Å and 1 K at 2.64 to 2.80 Å. O5 has 4 Mo (2 at 2.04 and 2 at 2.42 Å, the nearest two 157° apart). O6 has 3 Mo (1 at 1.95, 1 at 2.08 and 1 at 2.33 Å, the nearest two 106° apart) and 1 K at 2.92 Å. O7 has 1 Mo at 1.70 Å and 2 K at 2.86 and 2.97 Å. The shortest Mo–Mo distance is 3.22 Å and K–Mo 3.81 Å.", "Formation energy: −2.238 eV per atom, from bcc K (space group Im-3m), bcc Mo (space group Im-3m) and O₂ molecules.", "Magnetism: no moments. No lower state came from starting with parallel or opposed spins.", "Band gap (optB88-vdW): 0.67 eV, indirect, from the zone-boundary point k = (0.5, 0.5, 0) to a point near k = (0.01, 0.5, −0.3). The least direct gap is 0.71 eV, at the zone-boundary point k = (0.5, 0.5, 0). Here k is in the reciprocal axes of the conventional cell."]}, "run_times": {"this_calculation": ["The learned potential PET-MAD, first guess at the structure, which DFT may not use (26 atoms): 11 s on 4 vCPUs (Intel Xeon).", "VASP, optB88-vdW single point, 4 runs (26 atoms): from 52 s (18 k-points, light settings) to 3.2 min (60 k-points) on 32 vCPUs (AMD EPYC), summing to 8.8 min.", "The learned potential PET-OMat, finite-difference Hessian to precondition DFT's relaxation (26 atoms): 12 s on 4 vCPUs (AMD EPYC).", "VASP, optB88-vdW relaxation (26 atoms, 30 k-points, 4 steps): 9.2 min on 32 vCPUs (Intel Xeon).", "VASP, optB88-vdW single point with band energies (26 atoms, 60 k-points, bands at 171 k-points): 12 min on 32 vCPUs (AMD EPYC).", "Together these used 16 vCPU-hours."]}}